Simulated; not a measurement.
{"formula": "LaBiCu2O2Se2", "space_group": "P4mm", "property": "point defect", "of": {"defect": "Cu vacancy"}, "method": {"name": "r²SCAN supercell at one k-point, searched from several starting structures in PBEsol, corrected for its size, and set against HSE06's band edges", "program": "VASP 6.6.1, with our DFT code for the band edges and the permittivity, and pydefect 0.10.1 for the correction"}, "notes": ["The remaining notes are on the crystal's structure and ground state.", "r²SCAN binds monovalent Cu in oxides too weakly against divalent Cu and the metal, by about 0.1 eV for each Cu atom in our test against measurement. So it makes Cu₂O unstable against CuO and Cu, though the real one is stable.", "The ground state's two gaps alone don't show whether spin–orbit coupling has inverted the bands.", "r²SCAN puts Cu's and Ag's filled d levels too high, so such a compound's gap is typically 0.6 to 1.1 eV too narrow, and can close.", "With spin–orbit coupling a gap in r²SCAN is usually too narrow, unless the bands are inverted, so it needn't be nearer the real one than the gap without."], "caution": "Some of these results are doubtful; see the notes after them.", "structure": {"cell": {"a": 3.994, "c": 8.902}, "sites": [["La", "1a", 0, 0, 0], ["Bi", "1b", 0.5, 0.5, 0.2795], ["Cu", "2c", 0.5, 0, 0.6483], ["O", "2c", 0.5, 0, 0.1498], ["Se", "1a", 0, 0, 0.4843], ["Se", "1b", 0.5, 0.5, 0.8223]], "relaxed_in": "r²SCAN", "starting_structure": "a calculated one from the Open Quantum Materials Database"}, "values": {"host_band_gap_eV": 1.01, "stable_charges": [0, -1], "transition_levels": [{"charges": "0/-1", "above_valence_band_eV": 0.01, "below_conduction_band_eV": 1.0, "kind": "shallow acceptor"}], "formation_energy_with_fermi_level_at_valence_band_top_eV": {"0": 0.64, "-1": 0.65}, "formation_energy_with_fermi_level_in_mid_gap_eV": 0.14, "growth_for_these_energies": {"favours_the_defect": "most", "chemical_potentials_from_elements_at_0_K_eV": {"Cu": -0.13}, "in_equilibrium_with": ["the phases into which the crystal would decompose, in its place", "solid BiCuOSe from the Materials Project", "solid Cu₃Se₂ from the Materials Project", "solid Bi₂O₂Se from the Materials Project"]}, "opposite_growth": {"chemical_potentials_from_elements_at_0_K_eV": {"Cu": 0.0}, "in_equilibrium_with": ["the phases into which the crystal would decompose, in its place", "elemental Cu"], "adds_to_formation_energy_eV": 0.13}}, "ground_state": {"method": "r²SCAN", "program": "our DFT code", "energy_above_hull_meV_per_atom": 8, "magnetic_order": "none"}, "notes_on_the_results": {"notes": ["Charges from +1 to −1 were calculated, in a supercell of 64 atoms whose images lie 11.3 Å apart. There, at one mean-value k-point, away from Γ, VASP relaxed seven defect structures with PBEsol, and then, with r²SCAN, the best at each charge that the defect held. A relaxation stops, often at its first step in the second functional, once it is predicted to gain under 4 meV more in the first or 8 meV in the second, and that gain is counted. One that runs out of steps may have up to 50 meV left. The size correction (after Kumagai and Oba) uses a static permittivity of 23 to 63 by axis, from our DFT code's perturbation theory with r²SCAN. That functional gives this crystal a direct gap of only 0.48 eV, so the permittivity is a rough one, from a coarse k-mesh that avoids the points of high symmetry.", "Aligned by the mean electrostatic potential, HSE06's valence-band top lies 0.57 eV below r²SCAN's, and its conduction-band bottom 0.03 eV above r²SCAN's, whose gap is 0.41 eV with the supercell's settings. These values leave out spin–orbit coupling, which narrows the ground state's gap by 0.22 eV. Unless it is said below, a deep level stays put while those edges move, so its depth changes by that edge's shift.", "The level (0/−1) is shallow: no deeper state of its hole was found by a search that began in PBEsol, and a hydrogen-like model with a calculated band mass of 1.5 free-electron masses binds it by roughly 0.01 eV.", "At a charge of −1, its 4 nearest Se (at first 2.47 to 2.53 Å away) move by under 0.05 Å on average, and its 4 nearest Cu (at first 2.82 Å away) move by under 0.05 Å on average.", "These energies put the crystal 8 meV per atom above its competing phases of other formulas, which is within the functional's error, so it is taken as level with them, which narrows the chemical potentials' range or fixes them.", "O₂ is taken as no richer than at 1000 K and 1 bar, and all else is at 0 K. With the Fermi level less than 0.36 eV below the conduction-band bottom its energy is below zero, so it would form until it had pushed the Fermi level back."], "on_the_method": {"known_error": "This sort of defect wasn't checked systematically, but donors' levels deeper than 0.1 eV were 0.4 eV from measured ones on average, and anion vacancies' 0.6 eV; formation energies were 0.5 eV off for Schottky and Frenkel pairs, nearly all in halides, and a like calculation of neutral oxygen vacancies was 0.8 eV off."}}, "run_times": {"this_property": ["Our DFT code, r²SCAN single point, 2 runs (8 atoms): 7 s (64 k-points) and 7 s (294 k-points) on 4 vCPUs (AMD EPYC).", "Our DFT code, HSE06 single point with band energies (8 atoms, 147 k-points, bands at 1 k-point): 56 s on 16 vCPUs (AMD EPYC).", "Our DFT code, r²SCAN single point with band energies (8 atoms, 128 k-points, bands at 4 k-points): 9 s on 4 vCPUs (AMD EPYC).", "Our DFT code, r²SCAN DFPT permittivity and Born charges with their ground state (8 atoms, 64 k-points): 4.7 min on 4 vCPUs (AMD EPYC).", "Our DFT code, r²SCAN DFPT Γ-point phonons with their ground state (8 atoms, 64 k-points): 21 min on 4 vCPUs (AMD EPYC).", "pydefect, finite-size charge corrections, 6 runs: 2 s each on 4 vCPUs (AMD EPYC), summing to 12 s.", "Its runs, timed or not, include those on the perfect crystal, and any on an element, but not those behind its hull of competing phases."]}}